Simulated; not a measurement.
{"formula": "CrV3Se6", "space_group": "R3", "property": "electric field gradients and quadrupole couplings", "method": {"name": "r²SCAN", "program": "dft", "known_error": "In our tests on 74 crystals, none a known magnet or with a U, 83 quadrupole couplings lay typically 10% from the measured ones, but small ones can be far off, and in four salts with nearly degenerate d orbitals Fe's Mössbauer splittings were mostly 1.6 to 3 times too large."}, "notes": ["The gradients are for atoms at rest. Vzz is the tensor's principal value of largest size. A coupling is the size of eQVzz/h, for the isotope's tabulated quadrupole moment Q (Stone, IAEA, INDC(NDS)-0833, 2021). A site's number counts its element's sites in the structure's order.", "The gradients are those of the magnetic state, whose order, uneven filling of the orbitals or slight distortion can give a site a gradient or an asymmetry that the structure's symmetry forbids. Where it makes a site's atoms differ, the largest is given. An NQR line leaves out the hyperfine field of that order, which would split it.", "The remaining notes are on the crystal's structure and ground state.", "Without a U, r²SCAN can turn an insulating sulfide or selenide with moments into a metal, as r²SCAN did GaV₄S₈ in our tests, though most such metals had no gap in HSE06 either.", "r²SCAN can give a metal moments that are too large, or that the real one lacks, and can choose the wrong order."], "caution": "Some of these results are doubtful; see the notes after them.", "values": {"sites": {"Cr": {"Vzz_1e21_V_per_m2": 0.35, "asymmetry": 0.0, "isotope": "53Cr", "quadrupole_coupling_size_MHz": 1.27, "highest_NQR_line_MHz": 0.637}, "V1": {"Vzz_1e21_V_per_m2": 3.59, "asymmetry": 0.0, "Vzz_axis": "along c", "isotope": "51V", "quadrupole_coupling_size_MHz": 4.51, "highest_NQR_line_MHz": 0.966}, "V2": {"Vzz_1e21_V_per_m2": 2.5, "asymmetry": 0.0, "Vzz_axis": "along c", "isotope": "51V", "quadrupole_coupling_size_MHz": 3.14, "highest_NQR_line_MHz": 0.673}, "V3": {"Vzz_1e21_V_per_m2": 3.47, "asymmetry": 0.0, "Vzz_axis": "along c", "isotope": "51V", "quadrupole_coupling_size_MHz": 4.36, "highest_NQR_line_MHz": 0.934}, "Se1": {"Vzz_1e21_V_per_m2": -5.5, "asymmetry": 0.89}, "Se2": {"Vzz_1e21_V_per_m2": 9.18, "asymmetry": 0.83}}}, "structure": {"cell": {"a": 6.403, "c": 17.006}, "sites": [["Cr", "3a", 0, 0, 0], ["V", "3a", 0, 0, 0.18], ["V", "3a", 0, 0, 0.5029], ["V", "3a", 0, 0, 0.6815], ["Se", "9b", 0.0133, 0.3439, 0.2608], ["Se", "9b", 0.0132, 0.6685, 0.7601]], "relaxed_in": "r²SCAN", "starting_structure": "a calculated one from the Alexandria database"}, "ground_state": {"method": "r²SCAN", "program": "dft", "energy_above_hull_meV_per_atom": 53, "magnetic_order": "ferromagnetic"}, "notes_on_the_results": {"notes": ["By Löwdin's projections, V1's d orbitals hold 3.72 electrons, and dxy + dx²−y² − (dxz + dyz)/2 − dz² is +0.26, with z along the axis of Vzz; V2's d orbitals hold 3.72 electrons, and dxy + dx²−y² − (dxz + dyz)/2 − dz² is +0.18, with z along the axis of Vzz; V3's d orbitals hold 3.73 electrons, and dxy + dx²−y² − (dxz + dyz)/2 − dz² is +0.23, with z along the axis of Vzz. These counts move charge from anions to cations, so they compare only between sites with like neighbours, and to about 0.03 electron. A positive imbalance makes Vzz more positive, but uneven p orbitals, which aren't counted, often outweigh it.", "At Cr, Se1 and Se2, a coarser mesh of k-points may change the gradient by up to a quarter, or by 0.04 × 10²¹ V/m² where it is small.", "Where the asymmetry is near 1, Vzz's sign and axis say little.", "The remaining notes are on the crystal's structure and ground state.", "The V ions lie on a symmetry axis and, by a rough count from the net moment, may have their d level partly filled, and no run started from a Jahn–Teller distortion that alternates from ion to ion. So r²SCAN could have missed a gap that needs such a distortion, or an order of the orbitals or charges."]}, "run_times": {"this_property": ["r²SCAN single point with electric field gradients, 2 runs (10 atoms, spin-polarised): 2.5 min (10×10×10 k-mesh) and 4.3 min (13×13×13 k-mesh) on 16 vCPUs (Intel Xeon).", "r²SCAN single point (10 atoms, 448 k-points, spin-polarised): 69 s on 16 vCPUs (Intel Xeon).", "Together these used 2.1 vCPU-hours."]}}